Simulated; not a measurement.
{"formula": "GaCr4Se8", "space_group": "F-43m", "property": "relaxed structure and formation energy", "method": {"name": "r²SCAN", "program": "dft", "known_error": "On magnetic metals in our tests, it missed measured formation enthalpies by 0.08 eV per atom and volumes by 2% on average. Its competing phases and elements may have used any of our builds. Put on one zero, their energies agreed within 0.13 meV per atom in nine of ten, but about one magnetic run in fifty ended in another state."}, "notes": ["A learned potential took the relaxation's first steps, and DFT finished it. No distortion of lower symmetry was looked for, except any that an order of spins or orbitals brings, so the crystal may be unstable against one.", "The hull is built from a list of measured and predicted phases of these elements, in the same method. Most of those were relaxed by a learned potential and then loosely by DFT, which in a few left the potential's cell as it was.", "In our tests the cohesive energies of 22 transition metals missed by 0.4 eV per atom on average, and a compound carries its elements' errors in proportion.", "The states at the Fermi level are averaged over about 0.1 eV.", "A label such as Se1 counts that element's sites, in the structure's order.", "Our list of phases has no other structure of this formula, so none was compared.", "Without a U, r²SCAN can turn an insulating sulfide or selenide with moments into a metal, as r²SCAN did GaV₄S₈ in our tests, though most such metals had no gap in HSE06 either.", "r²SCAN can give a metal moments that are too large, or that the real one lacks, and can choose the wrong order."], "structure": {"cell": {"a": 10.413}, "sites": [["Ga", "4a", 0, 0, 0], ["Cr", "16e", 0.3828, 0.3828, 0.3828], ["Se", "16e", 0.1344, 0.1344, 0.1344], ["Se", "16e", 0.6202, 0.6202, 0.6202]], "relaxed_in": "r²SCAN", "before_relaxation": {"source": "a calculated one, made by putting other elements into a structure from the Materials Project or the Crystallography Open Database and relaxing it with the learned potential PET-OMat", "space_group": "F-43m", "cell": {"a": 10.455}, "sites": [["Ga", "4a", 0, 0, 0], ["Cr", "16e", 0.3834, 0.3834, 0.3834], ["Se", "16e", 0.1359, 0.1359, 0.1359], ["Se", "16e", 0.6196, 0.6196, 0.6196]]}}, "values": {"formation_energy_eV_per_atom": -0.783, "energy_above_hull_meV_per_atom": 4, "cohesive_energy_eV_per_atom": 3.63, "band_gap_eV": 0.0, "states_at_fermi_level_per_eV_per_atom": 0.64, "unenhanced_sommerfeld_coefficient_mJ_per_K2_per_mol_of_atoms": 1.52, "density_g_per_cm3": 5.35, "volume_Å3_per_atom": 21.71, "magnetic_order": "ferromagnetic", "kind_of_order_is_decided_in_this_method": true, "net_moment_μB_per_formula_unit": 11.0, "dimensions_of_bonding": 3, "is_polar": false, "nearest_neighbours_Å": {"Ga–Se": 2.42, "Cr–Se": 2.47}, "neighbours": {"Ga": "4 Se at 2.42 Å [GaSe₄ tetrahedron]", "Cr": "6 Se (3 at 2.47 and 3 at 2.60 Å) [CrSe₆ octahedron, angles 82 to 93°]", "Se1": "1 Ga at 2.42 Å and 3 Cr at 2.60 Å", "Se2": "3 Cr at 2.47 Å"}, "shortest_distances_of_other_pairs_Å": {"Cr–Cr": 3.45}, "lowest_mixture_of_other_formulas": [{"formula": "Cr2Se3", "space_group": "R-3", "share_of_atoms": 0.577, "formation_energy_eV_per_atom": -0.834, "structure_is_from": "the Materials Project"}, {"formula": "GaCrSe3", "space_group": "Pnma", "share_of_atoms": 0.385, "formation_energy_eV_per_atom": -0.795, "structure_is_from": "the Materials Project"}, {"formula": "Se", "share_of_atoms": 0.038}], "energy_above_that_mixture_meV_per_atom": 4}, "notes_on_the_results": {"notes": ["Through its 4 Se, Ga shares corners with 12 Cr. Through its 6 Se, Cr shares edges with 6 Cr, and corners with 3 Ga.", "The formation energy is relative to α-Ga, antiferromagnetic bcc Cr and trigonal Se.", "The relaxed crystal is itself among the listed phases, one built by analogy with a form of GaV₄Se₈."]}, "run_times": {"relaxation_and_ground_state": ["r²SCAN single point, 15 runs (13 atoms): from 11 s (5×5×5 k-mesh, light settings) to 43 s (7×7×7 k-mesh, spin-polarised) on 4 vCPUs (AMD EPYC), summing to 6.7 min.", "r²SCAN single point, 6 runs (spin-polarised): from 16 s (26 atoms, 64 k-points, light settings) to 57 s (26 atoms, 256 k-points) on 16 vCPUs (AMD EPYC), summing to 2.6 min.", "r²SCAN relaxation, 2 runs (spin-polarised, 6 steps): 18 s (13 atoms, 5×5×5 k-mesh) and 51 s (26 atoms, 64 k-points) on 16 vCPUs (AMD EPYC).", "r²SCAN single point with band energies, 2 runs (13 atoms, 8×8×8 k-mesh, spin-polarised): 18 s (bands at 2 k-points) and 36 s (bands at 47 k-points) on 16 vCPUs (AMD EPYC).", "Together these used 1.7 vCPU-hours."]}}